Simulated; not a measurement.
{"formula": "In2AlF5", "space_group": "P4/mmm", "property": "relaxed structure and formation energy", "method": {"name": "r²SCAN", "program": "dft", "known_error": "On oxides and halides in our tests, it missed measured formation enthalpies by 0.07 eV per atom and volumes by 1% on average. Its competing phases and elements may have used any of our builds. Put on one zero, their energies agreed within 0.13 meV per atom in nine of ten, but about one magnetic run in fifty ended in another state."}, "notes": ["A learned potential took the relaxation's first steps, and DFT finished it. No distortion of lower symmetry was looked for, except any that an order of spins or orbitals brings, so the crystal may be unstable against one.", "The hull is built from a list of measured and predicted phases of these elements, in the same method. Most of those were relaxed by a learned potential and then loosely by DFT, which in a few left the potential's cell as it was.", "A label such as F1 counts that element's sites, in the structure's order.", "The formation energy is relative to tetragonal In, fcc Al and F₂ molecules.", "The gap of a halide in r²SCAN is typically 25 to 35% too narrow, by our tests."], "values": {"formation_energy_eV_per_atom": -2.78, "energy_above_hull_meV_per_atom": 92, "cohesive_energy_eV_per_atom": 4.38, "band_gap_eV": 2.93, "gap_is_direct": false, "least_direct_gap_eV": 3.1, "density_g_per_cm3": 4.05, "volume_Å3_per_atom": 18.04, "magnetic_order": "none", "dimensions_of_bonding": 3, "is_polar": false, "nearest_neighbours_Å": {"Al–F": 1.79, "In–F": 2.91}, "neighbours": {"In": "10 F (8 at 2.91 and 2 at 3.12 Å)", "Al": "6 F (4 at 1.79 and 2 at 1.85 Å) [AlF₆ octahedron]", "F1": "2 Al at 1.85 Å (180° apart) and 4 In at 3.12 Å", "F2": "1 Al at 1.79 Å and 4 In at 2.91 Å"}, "shortest_distances_of_other_pairs_Å": {"In–Al": 3.63, "In–In": 3.71, "Al–Al": 3.71}, "lowest_mixture_of_other_formulas": [{"formula": "AlF3", "space_group": "R-3c", "share_of_atoms": 0.5, "formation_energy_eV_per_atom": -3.87, "structure_is_from": "the Materials Project"}, {"formula": "InF2", "space_group": "C2/c", "share_of_atoms": 0.375, "formation_energy_eV_per_atom": -2.498, "structure_is_from": "Alexandria"}, {"formula": "In", "share_of_atoms": 0.125}], "energy_above_that_mixture_meV_per_atom": 92}, "structure": {"cell": {"a": 6.237, "c": 3.71}, "sites": [["In", "2e", 0, 0.5, 0.5], ["Al", "1a", 0, 0, 0], ["F", "1b", 0, 0, 0.5], ["F", "4j", 0.2033, 0.2033, 0]], "relaxed_in": "r²SCAN", "before_relaxation": {"source": "a calculated one, made by putting other elements into a structure from the Materials Project or the Crystallography Open Database and relaxing it with the learned potential PET-OMat", "space_group": "P4/mmm", "cell": {"a": 6.34, "c": 3.765}, "sites": [["In", "2e", 0, 0.5, 0.5], ["Al", "1a", 0, 0, 0], ["F", "1b", 0, 0, 0.5], ["F", "4j", 0.2026, 0.2026, 0]]}}, "notes_on_the_results": {"notes": ["Through its 10 F, In shares faces with 6 In and 4 Al, and corners with 10 In. Through its 6 F, Al shares faces with 8 In, and corners with 2 Al (Al–F–Al 180°).", "Another structure of this formula, one built by analogy in space group Cmcm, lies 22 meV per atom below the crystal. That structure has a formation energy of −2.802 eV per atom and 19.5 Å³ per atom, and is listed with 16 atoms in its primitive cell. On its own mesh of k-points, that structure's gap is 2.9 eV in r²SCAN.", "No moments survive from a start with parallel spins.", "The band gap is indirect, from Z to M. The least direct gap lies at Z."]}, "run_times": {"relaxation_and_ground_state": ["The learned potential PET-MAD, first guess at the structure, which DFT may not use (8 atoms): 9 s on 4 vCPUs (AMD EPYC).", "r²SCAN single point (8 atoms, 72 k-points, spin-polarised): 8 s on 4 vCPUs (Intel Xeon).", "r²SCAN relaxation, 2 runs (8 atoms): 7 s (250 k-points, 2 steps) and 9 s (72 k-points, 6 steps) on 4 vCPUs (Intel Xeon).", "r²SCAN single point with band energies, 3 runs (8 atoms, 72 k-points): from 5 s (bands at 7 k-points) to 8 s (bands at 67 k-points) on 4 vCPUs (Intel Xeon), summing to 20 s.", "Together these used 3.5 vCPU-minutes."]}}